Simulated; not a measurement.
{"material": "A free film of polar orthorhombic (Pca2₁) ZrO2 with (110) faces, 3 layers of cations thick, at its crystal's own lattice, bare", "series": ["A free film of polar orthorhombic (Pca2₁) ZrO2 with (110) faces, at its crystal's own lattice, bare. What changes is the thickness.", "A free film of a compound in the phase polar orthorhombic (Pca2₁) with (110) faces, 3 layers of cations thick, at its crystal's own lattice, bare. What changes is the compound.", "A free film of ZrO2 with faces that come from the fluorite cube's {110}, 3 layers of cations thick, at its crystal's own lattice, bare. What changes is the phase and its face."], "method": "Plane-wave PAW DFT in VASP 6.6.1, with static nuclei and a 600 eV cutoff, on a neutral periodic film of Zr6O12 with 14 Å of vacuum and a dipole correction. It was cut from the crystal's r²SCAN+rVV10 structure (indexed on a cell of 5.273, 5.062 and 5.085 Å at 90.0°, 90.0° and 90.0°), with a face of 5.085 × 7.310 Å at 90.0°. Energies are on a 2×1 k-mesh that is shifted off Γ. Levels are on a 2×2 one with Γ, which can miss a band's edge, and so are HSE06's energies, as differences from r²SCAN+rVV10's. One-shot HSE06 is HSE06's energy and levels on r²SCAN+rVV10's orbitals, without self-consistency. There is no vibrational energy, substrate or electrode. The learned potential PET-MAD, with an electrostatic term of ours, relaxed 474 arrangements of a face on 1 cut between the layers of cations, with the inside held, and then 19 whole films. It also relaxed 3 starts made from the forms that like films take at another thickness or strain, in a smaller cell or in a like compound. With steps from PET-MAD, r²SCAN+rVV10 relaxed 4 structures, and this is the lowest. The others ended +0.00, +0.84 and +0.84 eV from it. One that only DFT keeps may have little or no barrier against leaving its phase. No larger cell was searched, and no other phase unless this film or a like one fell into it. Every atom was free, with no symmetry. The other functionals' values are single points on that structure and on its crystal's. By our own marks, a film keeps its phase if at most a twentieth of its middle layers' bonds break, as few are new, and as vectors they lie within 0.35 Å of the crystal's on average. A bond that moves by over 1.2 Å counts as broken.", "known_errors": ["r²SCAN+rVV10's bare surface energies, as means over Wulff shapes, against 17 measured on oxides, nearly all by calorimetry on powders: 28% off on average (our mark is 25%), and 7 are too large in size; the changes between them are 79% off (mark 50%), and 37 of 49 go the right way. This missed our marks. The measurements disagree too: monoclinic ZrO2 has 3.45 J/m² by its heat of solution (Radha et al., 2009), and 1.93 by that of adsorbing water (Drazin and Castro, 2015).", "r²SCAN+rVV10's shifts of the outer atoms, against 18 from diffraction on TiO2, Al2O3, MgO and ZnO: 64% off on average (our mark is 40%), and 12 are too large in size; 16 of 18 have the right sign. This missed our marks.", "The crystals' ionisation energies in HSE06, one-shot or self-consistent, against 9 from photoemission on oxides and GaN: 7% off on average (our mark is 10%), and 3 are too large in size; the changes between them are 71% off (mark 50%), and 24 of 27 go the right way. This missed our marks.", "A search with twice the effort, from another seed, found a lower form, by over 0.02 J/m², in 0 of 40 bare films that keep their phase. The largest gain was 0.00 J/m², or 0% of their mean surface energy.", "The records give the forms so found, but a film with no such start may have missed as much.", "In PBEsol, Quantum ESPRESSO's energies for each area differ from VASP's by 1.1% on average, in 82 of our bare films.", "On average over the 319 of our bare ZrO2 films that had both, one-shot HSE06 differs from self-consistent HSE06 by 0.2% in the energy for each area, +0.05 eV (+0.6%) in the ionisation energy and +0.12 eV (+2.4%) in the gap."], "doubts": ["Some of these results are doubtful; see the notes after them."], "thickness_at_the_crystal's_density_nm": 0.55, "r²SCAN+rVV10_phase": "Of the 17 bonds that its middle has as cut, it has broken 3, and it has made 2 new. As vectors they lie 0.75 Å from the crystal's. The coordination there is 5.8. So it has left its phase, as it was cut.", "energies": {"about": "The film's energy over that of its crystal, for the area of its two faces, so it's their mean.", "excess_energy_J_per_m2": {"r²SCAN+rVV10": 1.785, "r²SCAN": 1.556, "PBEsol": 1.465, "LDA": 1.723, "one-shot HSE06": 1.428, "HSE06": 1.428, "spread_as_percent_of_the_main_value": 20}, "the_compound's_usual_phase": "monoclinic (P2₁/c)", "the_film's_energy_over_that_phase's_crystal_meV_per_cation": {"r²SCAN+rVV10": 1415.0, "r²SCAN": 1253.0, "PBEsol": 1185.4, "LDA": 1372.5, "one-shot HSE06": 1166.6, "HSE06": 1166.6}, "its_own_crystal's_part_of_that_meV_per_cation": {"r²SCAN+rVV10": 34.8, "r²SCAN": 50.0, "PBEsol": 52.3, "LDA": 40.1, "one-shot HSE06": 62.4, "HSE06": 62.7}}, "r²SCAN+rVV10_stress": {"about": "The film's stress beyond its crystal's, as the mean of its two faces. It's positive where a face would shrink, and x is along the cell's first axis.", "excess_stress_N_per_m": {"xx": -0.79, "yy": 3.03, "xy": 0.06}}, "levels_eV": {"the_top's_vacuum_over_the_bottom's": {"r²SCAN+rVV10": 0.0, "r²SCAN": 0.0, "PBEsol": 0.0, "LDA": 0.0, "HSE06": 0.0}, "about_the_edges": "Against the vacuum beside each face. The film's own edges are its last filled and first empty levels, wherever in the film they lie.", "the_film's_own_edges": {"r²SCAN+rVV10": {"top": {"ionisation_energy": 6.99, "electron_affinity": 3.15}, "bottom": {"ionisation_energy": 6.99, "electron_affinity": 3.15}, "gap": 3.84}, "one-shot HSE06": {"top": {"ionisation_energy": 7.74, "electron_affinity": 2.71}, "bottom": {"ionisation_energy": 7.74, "electron_affinity": 2.71}, "gap": 5.02}, "HSE06": {"top": {"ionisation_energy": 7.7, "electron_affinity": 2.78}, "bottom": {"ionisation_energy": 7.7, "electron_affinity": 2.78}, "gap": 4.92}}}, "r²SCAN+rVV10_structure": {"about": "Coordinations are Hoppe's effective ones, with their weighted bond lengths. An anion's charge is Bader's, with its hydrogens'. A face's anions are those down to 1.2 Å under its outer layer of cations.", "space_group_within_0.05_A": "P-1", "its_cut_leaves_two_like_faces": false, "the_crystal": {"coordination": 6.8, "bond_A": 2.148, "bader_charge_e": 2.68, "anions": ["4 O on 3 cations at 2.12 Å, -1.33 e", "4 O on 4 cations at 2.19 Å, -1.35 e"]}, "layers_of_cations_from_the_top": {"coordination": [4.9, 5.8, 4.9], "bond_A": [2.069, 2.102, 2.07], "bader_charge_e": [2.59, 2.64, 2.59]}, "spacings_between_them_A": [1.667, 1.668], "their_changes_from_the_crystal's_percent": [-18.7, 4.2], "each_face's_anions_and_any_foreign_ones_inside": {"top": ["2 O on 2 cations at 2.00 Å, -1.24 e", "2 O on 3 cations at 2.14 Å, -1.33 e"], "bottom": ["2 O on 2 cations at 2.00 Å, -1.24 e", "2 O on 3 cations at 2.14 Å, -1.33 e"]}, "cell_A": [[5.085, 0.0, 0.0], [0.0, 7.31, 0.0], [0.0, 0.0, 19.3]], "fractional_positions": {"O": "0.1190 0.7154 0.6369; 0.5920 0.3307 0.6148; 0.0996 0.1945 0.5926; 0.5279 0.7301 0.5659; 0.0070 0.5012 0.5131; 0.0110 0.9000 0.5003; 0.5012 0.0469 0.4997; 0.5056 0.4456 0.4869; 0.9845 0.2169 0.4342; 0.4127 0.7523 0.4075; 0.9203 0.6163 0.3852; 0.3930 0.2316 0.3631", "Zr": "0.3033 0.4971 0.5890; 0.2411 0.9270 0.5839; 0.7863 0.2461 0.5297; 0.7261 0.7006 0.4703; 0.2711 0.0201 0.4162; 0.2091 0.4500 0.4111"}}, "notes_on_the_results": {"doubts": ["This film has left the phase that it was cut from, so its values are those of what it became, and its energy for each area isn't that phase's surface energy. "]}, "run_times": ["a crystal's r²SCAN+rVV10 relaxation in VASP, with steps from PET-MAD, 10 runs (12 to 24 atoms): 274 to 1,537 s each on 16 vCPUs (AMD EPYC, Intel Xeon).", "a search of the faces with the learned potential PET-MAD, 2 runs (18 atoms): 155 to 252 s each on 16 vCPUs (AMD EPYC, Intel Xeon).", "a film's r²SCAN+rVV10 relaxation in VASP, with steps from PET-MAD, 7 runs (18 atoms): 187 to 2,139 s each on 8 vCPUs (AMD EPYC, Intel Xeon).", "relaxations with the learned potential PET-MAD (18 atoms): 38 s on 8 vCPUs (AMD EPYC).", "a film's single points in VASP, in r²SCAN+rVV10, r²SCAN, PBEsol and the LDA, with Bader's charges by critic2 (18 atoms): 226 s on 8 vCPUs (AMD EPYC).", "a film's one-shot HSE06 single point in VASP, after one in r²SCAN+rVV10 (18 atoms): 182 s on 16 vCPUs (AMD EPYC).", "a film's HSE06 single point in VASP, after one in r²SCAN+rVV10 (18 atoms): 866 s on 16 vCPUs (AMD EPYC).", "a crystal's single points in VASP, in r²SCAN+rVV10, r²SCAN, PBEsol and the LDA, with Bader's charges by critic2 (12 atoms): 159 s on 8 vCPUs (AMD EPYC).", "a crystal's one-shot HSE06 single point in VASP, after one in r²SCAN+rVV10, 3 runs (12 atoms): 171 to 278 s each on 8 vCPUs (AMD EPYC).", "a crystal's HSE06 single point in VASP, after one in r²SCAN+rVV10, 3 runs (12 atoms): 888 to 1,197 s each on 32 vCPUs (AMD EPYC).", "a crystal's single points in VASP, in r²SCAN+rVV10, r²SCAN, PBEsol and the LDA, with Bader's charges by critic2, 2 runs (12 atoms): 179 to 240 s each on 16 vCPUs (AMD EPYC).", "a crystal's r²SCAN+rVV10 relaxation in VASP, with steps from PET-MAD, 2 runs (12 atoms): 330 to 446 s each on 8 vCPUs (Intel Xeon)."]}